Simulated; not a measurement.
{"formula": "SrTiO3", "space_group": "Pm-3m", "property": "relaxed structure and ground state", "method": {"name": "r²SCANh", "program": "dft", "in_general": "The crystal is relaxed with density functional theory in a plane-wave PAW code, using r²SCANh, a hybrid of r²SCAN with a tenth of exact exchange, with spin. DFT starts from a learned potential's guess (PET-MAD or PET-OMat) where that lies near the starting structure, and from the starting structure too where the guess goes far. A few collinear magnetic orders are tried wherever a moment survives, and the relaxation keeps the starting symmetry unless such an order lowers it. All this is at 0 K, for perfectly ordered crystals, without zero-point energy, spin–orbit coupling, a Hubbard U or long-range dispersion forces. Here r²SCAN relaxes each crystal first and searches its magnetic orders. r²SCANh then relaxes it again on a coarser k-mesh, and its energy is corrected to the usual mesh by the change that r²SCAN shows between the two. That leaves an error of about 2 meV per atom in an insulator, and up to 20 in a metal. Where both functionals give a crystal no moments and a gap of over 0.15 eV, and r²SCAN shows that the coarser mesh displaces its structure, that is corrected in the same way."}, "values": {"volume_Å3_per_atom": 11.83, "density_g_per_cm3": 5.15, "band_gap_eV": 3.11, "least_direct_gap_eV": 3.47, "magnetic_order": "none"}, "structure": {"cell": {"a": 3.896}, "sites": [["Sr", "1a", 0, 0, 0], ["Ti", "1b", 0.5, 0.5, 0.5], ["O", "3c", 0, 0.5, 0.5]], "relaxed_in": "r²SCANh", "starting_structure": "a measured one from the Crystallography Open Database", "before_relaxation": {"space_group": "Pm-3m", "cell": {"a": 3.905}, "sites": [["Sr", "1a", 0, 0, 0], ["Ti", "1b", 0.5, 0.5, 0.5], ["O", "3c", 0, 0.5, 0.5]]}}, "measured": ["Measured at an unlisted temperature: a = 3.905 Å (Longo et al., Physical Chemistry Chemical Physics, 2010; COD 7212245). The relaxed volume is 0.7% smaller."], "notes_on_the_results": {"notes": ["Relaxed SrTiO₃: space group Pm-3m, 5 atoms in the primitive cell, 11.83 Å³ per atom, 5.15 g/cm³", "Neighbours: Sr has 12 O at 2.75 Å [SrO₁₂ cuboctahedron]. Ti has 6 O at 1.95 Å [TiO₆ octahedron]. O has 2 Ti at 1.95 Å (180° apart) and 4 Sr at 2.75 Å. The shortest Sr–Ti distance is 3.37 Å, Sr–Sr 3.90 Å and Ti–Ti 3.90 Å.", "Formation energy: −3.480 eV per atom, from fcc Sr (space group Fm-3m, ferromagnetic in the lowest state that our search found in r²SCANh, unlike the real metal; the moments lower it by about 15 meV per atom), hcp Ti (space group P6_3/mmc) and O₂ molecules.", "Magnetism: no moments.", "r²SCAN had relaxed the crystal to 11.93 Å³ per atom.", "Band gap (r²SCANh): 3.11 eV, indirect, from R to Γ. The least direct gap is 3.47 eV, at Γ. On this structure r²SCAN's gap is 2.28 eV, and its least direct gap is 2.64 eV."]}, "run_times": {"this_calculation": ["r²SCAN single point, 4 runs (5 atoms): from 2 s (5×5×5 k-mesh) to 12 s (128 k-points, spin-polarised) on 4 vCPUs (Intel Xeon), summing to 24 s.", "r²SCAN relaxation (5 atoms, 128 k-points, 3 steps): 11 s on 4 vCPUs (Intel Xeon).", "r²SCANh relaxation (5 atoms, 5×5×5 k-mesh, 3 steps): 54 s on 16 vCPUs (Intel Xeon).", "r²SCAN single point with band energies, 2 runs (5 atoms, 128 k-points): 1 s (bands at 4 k-points) and 5 s (bands at 44 k-points) on 4 vCPUs (Intel Xeon).", "r²SCANh single point (5 atoms, 128 k-points): 3 s on 16 vCPUs (Intel Xeon).", "Together these used 18 vCPU-minutes."]}}